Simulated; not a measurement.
{"formula": "Mg2HgCdS4", "space_group": "I-42m", "property": "point defect", "of": {"defect": "F on S's site"}, "method": {"name": "HSE06 supercell at one k-point, with the atoms held where r²SCAN left them after a search in PBEsol, and corrected for its size", "program": "VASP 6.6.1, with our DFT code for the band gap and the permittivities, and pydefect 0.10.1 for the correction"}, "notes": ["Charges from +1 to −1 were calculated, in a supercell of 48 atoms whose images lie 10.8 Å apart. There, at one mean-value k-point, away from Γ, VASP relaxed twelve defect structures with PBEsol, and then, with r²SCAN, the best at each charge that the defect held. A relaxation stops, often at its first step in the second functional, once it is predicted to gain under 4 meV more in the first or 8 meV in the second, and that gain is counted. One that runs out of steps may have up to 50 meV left. The size correction (after Kumagai and Oba) uses a static permittivity of 8.8 to 9.6 by axis.", "VASP then ran HSE06 on four of the defect's structures and on the perfect cell, with the atoms held. Those are the states that were stable in r²SCAN or might become so, and the hybrid hasn't tested any other charge. The valence-band top is the perfect cell's highest level, moved by r²SCAN's step from its k-point to the true top, and the gap of 2.6 eV is HSE06's by our DFT code. These values leave out spin–orbit coupling, which hardly changes the ground state's gap.", "Only the nearest neighbours are listed, so longer bonds may be left out.", "The remaining notes are on the crystal's structure and ground state.", "The gap in r²SCAN is typically 20 to 30% too narrow, by our tests."], "caution": "Some of these results are doubtful; see the notes after them.", "structure": {"cell": {"a": 5.799, "c": 11.475}, "sites": [["Mg", "4d", 0, 0.5, 0.25], ["Hg", "2a", 0, 0, 0], ["Cd", "2b", 0, 0, 0.5], ["S", "8i", 0.2479, 0.2479, 0.3673]], "relaxed_in": "r²SCAN", "starting_structure": "a calculated one from the Alexandria database"}, "values": {"host_band_gap_eV": 2.58, "stable_charges": null, "transition_levels": [{"charges": "+1/-1", "above_valence_band_eV": null, "below_conduction_band_eV": null}]}, "ground_state": {"method": "r²SCAN", "program": "our DFT code", "energy_above_hull_meV_per_atom": 27, "magnetic_order": "none"}, "notes_on_the_results": {"notes": ["As the Fermi level rises through the gap, the defect's charge seems to go from +1 to −1. (+1/−1) isn't settled: at a charge of 0, the study in r²SCAN, with self-interaction taken out, traps its electron, and the hybrid binds it less than that study does, and by under 0.6 eV if at all, on a structure from that study. Whatever that state's energy, the charges +1 and −1 cross 2.09 eV above the valence-band top and 0.49 eV below the conduction-band bottom, so the donor level is at least that deep. The charge of −1 may not be stable at all, since the state at a charge of 0 may lie lower.", "Counting from the valence-band top, the study from r²SCAN's energies, in the same gap, has (+1/−1) at 1.92 eV.", "At a charge of +1, it has 2 Mg at 1.92 Å, where S had 2 Mg at 2.45 Å, 1 Cd at 2.54 Å and 1 Hg at 2.57 Å (of which 1 Hg is now 3.77 Å away and 1 Cd is now 3.56 Å away), and lies 0.7 Å off the site. At a charge of −1, it has 2 Mg at 1.90 Å, where S had 2 Mg at 2.45 Å, 1 Cd at 2.54 Å and 1 Hg at 2.57 Å (of which 1 Hg is now 3.06 Å away and 1 Cd is now 3.41 Å away), and lies 1.4 Å off the site, and one Hg atom has moved 1.0 Å towards the defect's site.", "These further numbers aren't settled. A state at a charge of 0 isn't counted, since a carrier is bound less than in r²SCAN with its self-interaction taken out. If it is counted, then by HSE06's own states, at +1, 0 and −1, the metastable (+1/0) lies 0.03 eV below the conduction-band bottom.", "HSE06 often makes so wide a gap too narrow, by a few tenths of an eV or, in the widest, by over 2 eV, so levels may lie further from one edge or both than is given, and one just inside the true gap may be missed."], "on_the_method": {"known_error": "Twenty donors' levels were 0.13 eV from measured ones on average, but the eight deeper than 0.1 eV were 0.3 off and the worst 1.2."}}, "run_times": {"this_property": ["Our DFT code, r²SCAN single point (8 atoms, 75 k-points): 7 s on 4 vCPUs (AMD EPYC).", "Our DFT code, HSE06 single point with band energies (8 atoms, 75 k-points, bands at 1 k-point): 42 s on 16 vCPUs (AMD EPYC).", "Our DFT code, r²SCAN single point with band energies (8 atoms, 5×5×5 k-mesh, bands at 4 k-points): 7 s on 4 vCPUs (AMD EPYC).", "Our DFT code, r²SCAN DFPT Γ-point phonons, permittivity and Born charges with their ground state (8 atoms, 75 k-points, further k-points of its own for the field's response): 22 s on 16 vCPUs (AMD EPYC).", "pydefect, finite-size charge corrections, 16 runs: 2 to 5 s each on 4 vCPUs (AMD EPYC), summing to 57 s.", "Its runs, timed or not, include those on the perfect crystal, and the semilocal search for the defect's structures."]}}